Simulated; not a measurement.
{"formula": "BaMnV2O8", "space_group": "C2/m", "property": "lattice thermal conductivity", "of": {"temperature_K": 300}, "method": {"name": "harmonic phonons by finite displacements in r²SCAN+U", "program": "Our DFT code for the forces and phonopy 4.13 for the interpolation, with our own scripts for the force constants and sums", "known_error": "In our tests of r²SCAN, 11 of 136 crystals with a measured structure had an imaginary mode, and in 7 crystals whose lowest mode was at 20i to 73i cm⁻¹, VASP's lay within 9 cm⁻¹ of it."}, "notes": ["Wavevectors q are in the reciprocal axes of the conventional cell.", "The remaining notes are on the crystal's structure and ground state.", "In our tests on oxides, the gap in r²SCAN with a U missed measured ones by 0.5 eV on average, and was about as often too wide as too narrow.", "r²SCAN+U can choose the wrong magnetic order, or give one to a crystal that really has none."], "caution": "Some of these results are doubtful; see the notes after them.", "values": {"conductivity_W_per_m_K": null}, "structure": {"cell": {"a": 8.49, "b": 5.486, "c": 7.532, "beta": 94.38}, "sites": [["Ba", "2a", 0, 0, 0], ["Mn", "2c", 0, 0, 0.5], ["V", "4i", 0.3724, 0, 0.6981], ["O", "4i", 0.2191, 0, 0.5411], ["O", "4i", 0.3159, 0, 0.9039], ["O", "8j", 0.0125, 0.2382, 0.3203]], "relaxed_in": "r²SCAN+U (U = 1.7 eV on Mn and 1 eV on V)", "starting_structure": "a calculated one, made by putting other elements into a structure from the Materials Project or the Crystallography Open Database and relaxing it with the learned potential PET-OMat"}, "ground_state": {"method": "r²SCAN+U", "program": "our DFT code", "energy_above_hull_meV_per_atom": 0, "magnetic_order": "ferromagnetic", "kind_of_order_is_decided_in_this_method": false}, "notes_on_the_results": {"notes": ["No conductivity was calculated, since the Boltzmann equation needs every phonon to be real.", "There are imaginary modes at 1 of the 6 wavevectors that were calculated. The lowest calculated mode is 36i cm⁻¹ at q = (1, 0, 1/2). It has 69% of its kinetic energy on Ba and 28% on O, and moves the atoms mostly along b. Ba moves furthest. So the crystal would distort at 0 K, unless zero-point motion prevents it. Heat can make such a structure stable, which harmonic phonons can't show.", "The remaining notes are on the crystal's structure and ground state.", "The magnetic order is undecided, since the lowest states are too close to rank with confidence.", "The gap depends on the order: in r²SCAN+U and on the same k-points, another state, with opposed spins and no net moment, has a gap that is 0.08 eV wider."]}, "run_times": {"this_property": ["Our DFT code, r²SCAN+U single point (12 atoms, 128 k-points, spin-polarised): 29 s on 4 vCPUs (AMD EPYC).", "Our DFT code, r²SCAN+U single point, 100 runs (spin-polarised): from 13 s (12 atoms, 128 k-points) to 37 s (24 atoms, 64 k-points) on 16 vCPUs, summing to 45 min.", "Our DFT code, PBEsol+U single point, 2 runs (12 atoms, spin-polarised): 12 s (63 k-points) and 25 s (240 k-points) on 4 vCPUs (AMD EPYC).", "Our DFT code, PBEsol+U relaxation (12 atoms, 63 k-points, spin-polarised, 7 steps): 11 s on 16 vCPUs (AMD EPYC).", "Our DFT code, PBEsol+U single point with band energies, 2 runs (12 atoms, 240 k-points, spin-polarised): 12 s (bands at 114 k-points) and 14 s (bands at 38 k-points) on 16 vCPUs (AMD EPYC).", "Our DFT code, PBEsol+U DFPT permittivity and Born charges with their ground state (12 atoms, 96 k-points, further k-points of its own for the field's response, spin-polarised): 31 s on 16 vCPUs (AMD EPYC).", "phonopy, phonon spectrum and thermal properties from given force constants (12 atoms): 4 s on 4 vCPUs (AMD EPYC).", "phonopy, phonon density of states from given force constants (12 atoms): 2 s on 4 vCPUs (AMD EPYC).", "Together these used 12 vCPU-hours."]}}